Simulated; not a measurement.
{"step": "cyclo[CH2CH2CH2CH2CH2]* → cyclo[CH2CH2CH2CH2CH]* + H*", "face": "C54-TiSi₂(111)", "about": "Part of a network of reactions for the thermal atomic layer deposition of TiSi2 on itself. The slab was cut from the crystal at rev-vdW-DF2's lattice (a = 4.805, b = 8.267, c = 8.541 Å), and is 6.9 Å thick, with its lowest 42% of atoms held and Si outermost. In rev-vdW-DF2 it had the lowest surface energy of 26 endings of 9 low-index faces that aren't polar, each in its smallest cell, at chemical potentials midway between those of the film's equilibria with its two neighbouring solids. In rev-vdW-DF2's tests of this slab with Cl, CO and an adatom, a finer k-mesh than the energies' moved an energy of adsorption by up to 0.01 eV (1.1%), a wider cell (where the site was the same) by 0.006 eV (0.5%), and more held layers by 0.04 eV (3.5%), where the percentages are of those energies' mean size. The film is taken to be this form of the crystal, though it may grow in another, or be amorphous.", "method": "Plane-wave PAW DFT in our DFT code. rev-vdW-DF2 made the structures and vibrations, from starts that learned potentials proposed, and r²SCAN+rVV10, optB88-vdW and RPBE are single points on those structures. optB88-vdW is close kin to rev-vdW-DF2, so their agreement shows little, and RPBE has no dispersion, so it binds large fragments too weakly. A star marks what is adsorbed. Each fragment is alone in its cell on a clean face, where a film that grows is crowded and rough. Energies are electronic, with no zero-point energy unless they say so. The slab is Ti24Si48, with its lowest 30 atoms held, in a cell of 1.36 nm² by 25 Å, with a dipole correction. Its k-mesh is 2×2 shifted for structures and 3×3 for energies, which are extrapolated from a Gaussian smearing of 0.2 eV. Each energy had a search for lower electronic states. rev-vdW-DF2's also tested for a magnet, and the other methods have spin only where it found one. Wavenumbers are with the slab held still, so by the reduced mass the stretch of a bond to one of its atoms is too low, by up to about half where that atom is much the lighter. Reactants and products are each at their lowest found, and apart, from runs that aren't among those timed here. Free molecules and solids were relaxed in rev-vdW-DF2 too, in cells and meshes of their own, and each method has one cutoff for them and the slab. Atoms count as bonded within 1.22 times the sum of their covalent radii plus 0.1 Å, and hollows of different stacking aren't told apart.", "search": "The learned potential PET-MAD began 18 scans and 40 guesses with the bonds half made, and refined the lowest, which it also tried at 24 other places. Another learned potential climbed from 32 copies of the lowest tops. DFT tried 3 of the lowest paths, and a lower one may exist. Moves between sites and conformers are taken to be faster than the step. One calculator jumped between all these structures, which is the likely cause of any warning on its trajectory's energy.", "known_errors": ["Against 15 barriers of small molecules on Ru, Rh, Ir and NiAl, derived from measurements (three are those of functionals that match molecular beams, one of them RPBE), the mean absolute error was 0.41 eV (46% of the mean size) in rev-vdW-DF2, 0.50 (55%) in r²SCAN+rVV10, 0.35 (39%) in optB88-vdW and 0.16 (18%) in RPBE. On average rev-vdW-DF2 put the 7 from the gas 0.56 eV (77%) too low, the 5 splittings on the surface 0.29 eV (31%) too low and the 3 recombinations 0.28 eV (22%) too high. In rev-vdW-DF2, 29 differences between them of over 0.2 eV (0.87 on average) were 58% off, and 86% had the right sign. So rev-vdW-DF2 missed our pass mark (0.2 eV and 25%, with differences under 50% off and 85% right in sign). RPBE met it. Trends between faces are barely tested. No measured case had a halogen, a precursor or a large ligand, or was on Mo or a silicide.", "A random 162 steps were searched again on PET-MAD alone, about three times as hard and from another seed. In rev-vdW-DF2 its top was over 0.1 eV lower (about 14% of a typical barrier) in 24, and that much higher in 11. Only 10 of the lower ones were converged saddles that lead to the products, and those were at most 0.5 eV lower.", "As a test of the program alone, VASP made r²SCAN+rVV10 single points on the same structures for 1099 steps of smaller fragments without spin. Its barriers differed from our DFT code's by a mean 0.004 eV (0.6% of their mean size), and by at most 0.03."], "outcome": "The top is a saddle that was converged on DFT's forces, with a negative curvature along its mode. DFT relaxations from its two sides gave the structures before and after it. Those could stop at 0.05 eV/Å, so either may be a shelf and no true minimum.", "top_above_the_reactants_eV": {"rev-vdW-DF2": 1.43, "r²SCAN+rVV10": 1.48, "optB88-vdW": 1.51, "RPBE": 1.75, "range": "0.32 eV, 21% of their mean size (0.08 eV without RPBE)"}, "top_above_the_free_molecule_eV": {"rev-vdW-DF2": 1.02, "r²SCAN+rVV10": 1.07, "optB88-vdW": 1.01, "RPBE": 1.97, "range": "0.96 eV, 76% of their mean size (0.06 eV without RPBE)", "signs": "agree"}, "reaction_energy_eV": {"rev-vdW-DF2": 0.07, "r²SCAN+rVV10": 0.01, "optB88-vdW": 0.16, "RPBE": 0.38, "range": "0.37 eV, 239% of their mean size (0.15 eV without RPBE)", "signs": "too near zero to tell"}, "rates": {"about": "By transition-state theory, at kT/h over the highest in free energy of the top and the two sides, with no tunnelling, diffusion or count of equivalent paths. Where two fragments meet, a constant is per site, and is to be multiplied by both coverages. The adsorbate's atoms vibrate harmonically on a rigid slab, with imaginary modes and those under 50 cm⁻¹ raised to that, which understates the entropy of what is loosely bound.", "°C": [200, 300, 400], "forward": {"rev-vdW-DF2_zero_point_change_to_the_top_eV": -0.15, "rev-vdW-DF2_prefactor_over_the_top_at_300_°C_per_s": "2.0e+11", "log10_rate_constant_per_s": {"rev-vdW-DF2": [-2.3, 0.0, 1.7], "r²SCAN+rVV10": [-2.9, -0.4, 1.4], "optB88-vdW": [-3.3, -0.7, 1.1], "RPBE": [-5.8, -2.8, -0.7], "range": [3.5, 2.8, 2.4], "range_without_RPBE": [1.0, 0.7, 0.6]}}, "backward": {"rev-vdW-DF2_zero_point_change_to_the_top_eV": -0.03, "rev-vdW-DF2_prefactor_over_the_top_at_300_°C_per_s": "6.8e+12", "log10_rate_constant_per_s": {"rev-vdW-DF2": [-1.4, 1.2, 2.9], "r²SCAN+rVV10": [-2.5, 0.2, 2.1], "optB88-vdW": [-1.3, 1.2, 2.9], "RPBE": [-1.5, 1.1, 2.8], "range": [1.2, 1.0, 0.8], "range_without_RPBE": [1.2, 1.0, 0.8]}}, "from_the_gas": {"about": "Of an ideal gas that is trapped at every collision, and then either leaves or takes this step, on 15 sites a nm².", "collisions_per_site_and_s_at_10_Pa": [9600.0, 8800.0, 8100.0], "log10_chance_per_collision": {"rev-vdW-DF2": [-14.2, -12.4, -11.1], "r²SCAN+rVV10": [-14.7, -12.8, -11.4], "optB88-vdW": [-14.1, -12.3, -11.0], "RPBE": [-24.3, -20.7, -18.2], "range": [10.2, 8.4, 7.2], "range_without_RPBE": [0.6, 0.5, 0.4]}}}, "in_rev-vdW-DF2": {"apart": {"cyclo[CH2CH2CH2CH2CH2]*": "no bond to the slab", "cyclo[CH2CH2CH2CH2CH]*": "C to 1 Si; H to 1 Ti", "H*": "H to 1 Si and 1 Ti"}, "along_the_path": {"before": {"eV_against_the_top_on_the_structures_mesh": -1.38, "parting_C13–H15_Å": 1.1, "bonded": "no bond to the slab"}, "top": {"eV_against_the_top_on_the_structures_mesh": 0.0, "parting_C13–H15_Å": 1.8, "bonded": "C to 1 Ti; H to 1 Si and 1 Ti"}, "after": {"eV_against_the_top_on_the_structures_mesh": -1.16, "parting_C13–H15_Å": 2.71, "bonded": "C to 1 Si; H to 1 Si and 1 Ti"}}, "at_the_top": {"bonds_to_the_slab_Å": {"C13–Ti(s)": [2.66], "H15–Si(s)": [1.67], "H15–Ti(s)": [1.84]}, "own_bonds_Å": {"C1–C4": 1.54, "C4–C7": 1.53, "C7–C10": 1.54, "C1–C13": 1.54, "C10–C13": 1.55}, "bader_charge_e": -0.66, "bader_charges_e": {"C1": 0.03, "C4": 0.04, "C7": 0.04, "C10": 0.02, "C13": -0.22}, "work_function_eV": {"clean": 4.68, "with_it": 4.38}, "d_band_centre_of_the_bonded_atoms_when_clean_eV": 1.13, "largest_move_of_a_slab_atom_Å": 0.14, "wavenumbers_cm-1": "214i 45 52 94 117 129 249 299 502 539 604 719 788 830 847 885 908 920 989 1003 1028 1095 1120 1152 1194 1203 1249 1274 1277 1289 1295 1425 1431 1434 1442 1451 2908 2910 2919 2932 2936 2953 2971 2985 2995", "structure_Å": "C1 0.00 0.00 2.38; H2 -0.93 -0.23 1.84; H3 0.11 1.10 2.37; C4 -0.08 -0.60 3.80; H5 -1.07 -0.44 4.27; H6 0.68 -0.14 4.45; C7 0.25 -2.08 3.56; H8 -0.64 -2.58 3.13; H9 0.52 -2.62 4.48; C10 1.39 -2.05 2.53; H11 2.38 -2.08 3.03; H12 1.37 -2.93 1.87; C13 1.24 -0.70 1.79; H14 2.12 -0.07 1.97; H15 2.31 -1.25 0.45; Ti(s) 1.31 -0.44 -0.86; Si(s) 3.25 -1.99 -0.72"}}, "notes": ["In RPBE the reactant lies above the free molecule at this structure, so that method's rates here mean little.", "No barrier was sought between the gas and its adsorbed state."], "run_times": ["a search for a fragment's poses with the learned potential PET-MAD (87 atoms): 760 s on 16 vCPUs (AMD EPYC).", "a search for a step's saddles with the learned potential PET-MAD (87 atoms): 1,343 s on 16 vCPUs (AMD EPYC).", "rev-vdW-DF2 search for a saddle and its ends in our DFT code, with the learned potential PET-MAD choosing the steps (87 atoms): 813 s on 16 vCPUs (AMD EPYC).", "rev-vdW-DF2 relaxation of a slab in our DFT code (72 atoms): 25 s on 16 vCPUs (AMD EPYC).", "rev-vdW-DF2 single point on a slab in our DFT code, with a search for lower electronic states, 3 runs (72 to 87 atoms): 14 to 322 s each on 16 vCPUs (AMD EPYC).", "r²SCAN+rVV10 single point on a slab in our DFT code, with a search for lower electronic states, 2 runs (72 to 87 atoms): 85 to 154 s each on 16 vCPUs (AMD EPYC, Intel Xeon).", "optB88-vdW single point on a slab in our DFT code, with a search for lower electronic states, 2 runs (72 to 87 atoms): 27 to 49 s each on 16 vCPUs (AMD EPYC).", "RPBE single point on a slab in our DFT code, with a search for lower electronic states, 2 runs (72 to 87 atoms): 19 to 50 s each on 16 vCPUs (AMD EPYC).", "searches for saddles and their ends with a learned potential, and not DFT (87 atoms): 27 s on one shared H100.", "rev-vdW-DF2 force constants of an adsorbate by finite differences in our DFT code, 3 runs (87 atoms): 351 to 464 s each on 16 vCPUs (AMD EPYC)."]}